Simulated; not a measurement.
{"formula": "YCr6Si6", "space_group": "Amm2", "property": "orbital make-up of the electronic states", "method": {"name": "r²SCAN, with Löwdin's projections of the states", "program": "our DFT code", "known_error": "In our tests on 61 crystals, our DFT code and VASP agreed within 0.05 eV on a centre and 1 point on a share nine times in ten, but another choice of orbitals often changes a share by 10 to 60% of itself, and typically moves a centre by 0.1 eV, or by 0.3 for an early metal's d and 0.7 for a metal's p."}, "notes": ["Our DFT code projects the states on free atoms' orbitals, made orthogonal by Löwdin's method, and our own script averages over energy, so counts and shares are approximate.", "A shell's centre is the mean energy of the middle 80% of its filled states, over all its element's atoms, and its marks are the means around their 10% and 90% points. Its count includes its share of the bonds, so a formally empty shell has one too.", "Energies are from the Fermi level, and states are counted down to −17 eV. A shell may have gaps between its marks, so its centre is a mean and needn't be a level. Weight in a distant band can pull a mark far out, and the centre too.", "Densities of states are of both spins, and are converged to about 5%, except beside narrow peaks and in dips. Those at the Fermi level are averaged over about 0.1 eV, so beside a steep edge they take in its tail.", "The rest of the states lies in shells that aren't named, such as most elements' outer s, or in no orbital, as between the atoms. Most metals' empty p shells aren't projected on, so their neighbours' counts and shares take in part of that weight.", "The d shell of Y is wide enough to take in part of the neighbours' states, so its weight in the filled states and at the Fermi level can be too high.", "The remaining notes are on the crystal's structure and ground state.", "r²SCAN puts the magnetic metals Cr, Fe and Co too low in energy beside many of their compounds, so one that has been made can seem unstable, most of all where that element is among its competing phases.", "A non-collinear magnetic order, of which none was calculated, may be lower.", "r²SCAN can give a metal moments that are too large, or that the real one lacks, and can choose the wrong order."], "values": {"filled_shells": {"Y 4d": {"electrons_per_atom": 2.4, "centre_eV": -3.15, "lower_mark_eV": -8.1, "upper_mark_eV": -0.7}, "Cr 3d": {"electrons_per_atom": 5.2, "centre_eV": -2.25, "lower_mark_eV": -4.9, "upper_mark_eV": -0.6}, "Si 3p": {"electrons_per_atom": 2.8, "centre_eV": -3.58, "lower_mark_eV": -7.3, "upper_mark_eV": -1.3}}, "states_at_the_fermi_level_per_eV_per_atom": 0.42, "mean_states_per_eV_per_atom_in_ranges_from_the_fermi_level": {"−1.5 to 0 eV": 0.6, "−0.3 to 0 eV": 0.52, "0 to 0.3 eV": 0.37, "0 to 1.5 eV": 0.67}, "shares_at_the_fermi_level_percent": {"Cr 3d": 74, "Si 3p": 14, "Y 4d": 4, "the rest": 7}, "states_at_the_fermi_level_per_eV_per_atom_of_its_element": {"Y 4d": 0.23, "Cr 3d": 0.68, "Si 3p": 0.13}}, "structure": {"cell": {"a": 8.068, "b": 8.966, "c": 5.074}, "sites": [["Y", "2a", 0, 0, 0], ["Cr", "4c", 0.2501, 0, 0.4801], ["Cr", "8f", 0.2527, 0.2438, 0.2583], ["Si", "4c", 0.352, 0, 0.9746], ["Si", "4d", 0, 0.1649, 0.5076], ["Si", "4e", 0.5, 0.1587, 0.517]], "relaxed_in": "r²SCAN", "starting_structure": "a guess, made by putting other elements into a known structure and scaling its cell"}, "ground_state": {"method": "r²SCAN", "program": "our DFT code", "energy_above_hull_meV_per_atom": 110, "magnetic_order": "antiferromagnetic"}, "notes_on_the_results": {"notes": ["Within 1.5 eV of the Fermi level the density of states, per eV and atom and averaged over about 0.1 eV, is highest (1.01) at +1.15 eV. Within 1.5 eV of the Fermi level it is lowest (0.36) at +0.35 eV.", "The remaining notes are on the crystal's structure and ground state.", "The crystal's relaxation began in space group P6/mmm with 13 atoms in the primitive cell, and didn't keep that symmetry."]}, "run_times": {"this_property": ["Our DFT code, r²SCAN single point with density of states (26 atoms, 140 k-points, 832-point k-mesh for the density of states, spin-polarised): 5.5 min on 16 vCPUs (AMD EPYC)."]}}